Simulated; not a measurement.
{"formula": "CaSiO3", "space_group": "P-1", "property": "point defect", "of": {"defect": "La on Ca's site", "site": ["Ca", "2i", 0.2633, 0.4293, 0.7039]}, "method": {"name": "r²SCAN supercell at one k-point, searched from several starting structures in PBEsol, corrected for its size, and set against HSE06's band edges", "program": "VASP 6.6.1, with our DFT code for the band edges and the permittivity, and pydefect 0.10.1 for the correction", "known_error": "Twenty donors' levels were 0.15 eV from measured ones on average, but the seven deeper than 0.1 eV were 0.4 off and the worst 1.4; formation energies were 0.5 eV off for Schottky and Frenkel pairs, nearly all in halides, and a like calculation of neutral oxygen vacancies was 0.8 eV off."}, "notes": ["The remaining notes are on the crystal's structure and ground state.", "The gap in r²SCAN is typically 20 to 30% too narrow, by our tests."], "caution": "Some of these results are doubtful; see the notes after them.", "structure": {"cell": {"a": 7.075, "b": 7.32, "c": 7.925, "alpha": 103.42, "beta": 95.33, "gamma": 90.05}, "sites": [["Ca", "2i", 0.0289, 0.2509, 0.0054], ["Ca", "2i", 0.2602, 0.9235, 0.6996], ["Ca", "2i", 0.2633, 0.4293, 0.7039], ["Si", "2i", 0.2302, 0.5462, 0.3152], ["Si", "2i", 0.2308, 0.1119, 0.3149], ["Si", "2i", 0.4434, 0.7763, 0.103], ["O", "2i", 0.0346, 0.5634, 0.1983], ["O", "2i", 0.0357, 0.036, 0.1963], ["O", "2i", 0.2348, 0.1266, 0.5183], ["O", "2i", 0.2358, 0.6328, 0.5199], ["O", "2i", 0.2724, 0.3208, 0.2801], ["O", "2i", 0.2998, 0.731, 0.9288], ["O", "2i", 0.3298, 0.2267, 0.9021], ["O", "2i", 0.4063, 0.6293, 0.2296], ["O", "2i", 0.4075, 0.9877, 0.2273]], "relaxed_in": "r²SCAN", "starting_structure": "a measured one from the Crystallography Open Database"}, "values": {"host_band_gap_eV": 6.66, "stable_charges": [1, 0], "further_charges_may_be_stable": true, "transition_levels": [{"charges": "+1/0", "above_valence_band_eV": null, "below_conduction_band_eV": null}], "formation_energy_with_fermi_level_at_valence_band_top_eV": {"+1": -3.87, "0": null, "-1": 8.17, "-2": 15.08, "-3": 22.12}, "formation_energy_with_fermi_level_in_mid_gap_eV": -0.54, "growth_for_these_energies": {"favours_the_defect": "most", "chemical_potentials_from_elements_at_0_K_eV": {"La": -3.25, "Ca": -2.71}, "in_equilibrium_with": ["elemental Si", "solid La₂Si₂O₇ from the Materials Project", "solid CaLa₄Si₃O₁₃ from the Materials Project"]}, "unpaired_electrons": {"+1": 0, "0": 1}}, "ground_state": {"method": "r²SCAN", "program": "our DFT code", "energy_above_hull_meV_per_atom": 0, "magnetic_order": "none"}, "notes_on_the_results": {"notes": ["Charges from +1 to −3 were calculated, in a supercell of 60 atoms whose images lie 9.5 Å apart. There, at one mean-value k-point, away from Γ, VASP relaxed 22 defect structures with PBEsol, and then, with r²SCAN, the best at each charge that the defect held. A relaxation stops, often at its first step in the second functional, once it is predicted to gain under 4 meV more in the first or 8 meV in the second, and that gain is counted. One that runs out of steps may have up to 50 meV left. The size correction (after Kumagai and Oba) uses a static permittivity of 6.8 to 7.3 by axis. Of three sites it is on the one that is lowest at a charge of +1, by 0.06 and 0.20 eV in PBEsol. Its other charges were started only there, and on another site its levels may differ.", "Aligned by the mean electrostatic potential, HSE06's valence-band top lies 0.80 eV below r²SCAN's, and its conduction-band bottom 0.30 eV above r²SCAN's, whose gap is 5.56 eV with the supercell's settings. Unless it is said below, a deep level stays put while those edges move, so its depth changes by that edge's shift.", "It isn't known whether the defect can turn negative.", "At a charge of +1, it has 7 O at 2.38 to 2.79 Å, where Ca had 6 O at 2.31 to 2.49 Å. At a charge of 0 the defect has the localised electron. 100% of its orbital is on one La. The La's 7 bonds to O, of 2.38 to 2.79 Å, lengthen by between 0.08 and 0.17 Å.", "At a charge of −1 it or the atoms near it can rearrange, but the best such structure that was found misses being stable by 0.34 eV where it comes nearest: it has 5 O at 2.25 to 2.65 Å, where Ca had 6 O at 2.31 to 2.49 Å (of which 1 O is now 2.76 Å away), and lies 0.3 Å off the site, and one O atom has moved 1.1 Å away from the defect's site.", "The following capture's numbers are only for information, and aren't settled, since the energy of one of its two charges isn't. At a charge of 0 the defect can capture a hole from the valence-band top, which frees 5.04 eV. The atoms then move, by 2.0 amu^½ Å in mass-weighted distance, and give 1.17 eV to phonons, so the emission peaks at 3.87 eV. Of that relaxation, 0.47 eV is the correction for the cell's size, mostly for the ions' polarisation beyond it. The motion and its forces are only those within the cell. By the forces that set off that motion, the phonons' mean energy is 66 meV, and so the Huang–Rhys factor is 18. That makes the band 0.65 eV wide at half its height in the cold, and 0.71 eV at 300 K. The two states' parabolas cross 3.2 eV up, which is the classical barrier to capture without light. Any error in HSE06's gap passes into these energies.", "At a charge of −3 at least one starting structure didn't settle, or rearranged the whole cell, and is left out. Where La has a partly filled d or f shell, its levels are less sure, since r²SCAN misplaces such a shell.", "At a charge of 0 the electron settles on La, whose empty 4f levels r²SCAN puts too low, so that charge's energy and levels aren't settled.", "These numbers aren't settled, and are only for information. With the Fermi level at the valence-band top, the formation energy came out at 1.17 eV at a charge of 0. A localised carrier's energy is from an orbital of the distorted cell without it, and moves with its band edge from r²SCAN to HSE06. Counted from the valence-band top, the runs put the level (+1/0) at 5.04 eV.", "O₂ is taken as no richer than at 1000 K and 1 bar, and all else is at 0 K. With the Fermi level less than 3.87 eV above the valence-band top its energy is below zero, so it would form until it had pushed the Fermi level back.", "Only the nearest neighbours are listed, so longer bonds may be left out. HSE06 often makes so wide a gap too narrow, by a few tenths of an eV or, in the widest, by over 2 eV, so levels may lie further from one edge or both than is given, and one just inside the true gap may be missed. The edges' error also passes into the formation energies of charged states, and of those with a shallow or localised carrier."]}, "run_times": {"this_property": ["Our DFT code, r²SCAN single point (30 atoms, 24 k-points): 17 s on 4 vCPUs (AMD EPYC).", "Our DFT code, HSE06 single point with band energies (30 atoms, 18 k-points, bands at 1 k-point): 2.3 min on 16 vCPUs (AMD EPYC).", "Our DFT code, r²SCAN single point with band energies (30 atoms, 48 k-points, bands at 4 k-points): 10 s on 16 vCPUs (AMD EPYC).", "Our DFT code, r²SCAN DFPT Γ-point phonons, permittivity and Born charges with their ground state (30 atoms, 24 k-points, further k-points of its own for the field's response): 79 s on 16 vCPUs (Intel Xeon).", "pydefect, finite-size charge corrections, 29 runs: 2 to 3 s each on 4 vCPUs, summing to 62 s.", "Its runs, timed or not, include those on the perfect crystal, and any on an element, but not those behind its hull of competing phases."]}}